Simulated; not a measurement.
{"formula": "SmPd2Al3", "space_group": "P6/mmm", "property": "sound speeds, the Debye temperature, and rough estimates of the thermal conductivity", "method": {"name": "Christoffel's equation for sound, starting from the crystal as relaxed in revPBE", "program": "dft", "run_in": "revPBE", "by_quantity": ["Debye temperature, longitudinal speed of sound, transverse speed of sound: revPBE, from the elastic constants"], "in_general": "The elastic constants, from strained cells in the ground state's own method, give the speeds and the Debye temperature. Cahill's model gives the conductivity of a glass, and Slack's formula a rough one for the crystal, with no scattering calculated and the anharmonicity guessed from Poisson's ratio. In our test on 51 measured crystals, with r²SCAN's elastic constants, Slack's was typically off by a factor of 2.6, either way. The ground state's own program gives the stresses. Our own scripts fit the elastic constants to them, and apply the published formulas.", "caveats": ["Our PAW files hold the 4f electrons of Sm in the core, as those of a trivalent ion, so its 4f moments and levels are left out unless a method treats that shell by name."]}, "values": {"longitudinal_sound_speed_of_a_polycrystal_in_km/s": 5.24, "shear_sound_speed_of_a_polycrystal_in_km/s": 2.94, "Debye_mean_of_the_sound_speeds_in_km/s": 3.27, "highest_sound_speed_in_any_direction_in_km/s": 5.71, "lowest_sound_speed_in_any_direction_in_km/s": 2.81, "acoustic_impedance_of_a_polycrystal_in_MRayl": 35.0, "Debye_temperature_from_the_elastic_constants_in_K": 368, "least_lattice_thermal_conductivity_at_300_K_by_Cahill's_model_in_W/(m_K)": 0.8, "lattice_thermal_conductivity_at_300_K_by_Slack's_formula_in_W/(m_K)": null}, "structure": {"cell": {"a": 5.478, "c": 4.254}, "sites": [["Sm", "1a", 0, 0, 0], ["Pd", "2c", "1/3", "2/3", 0], ["Al", "3g", 0.5, 0, 0.5]], "relaxed_in": "revPBE", "starting_structure": "a measured one from the Crystallography Open Database"}, "notes_on_the_results": {"notes": ["Sound, from the elastic constants by the DFT code's revPBE: in a polycrystal 5.24 km/s lengthwise and 2.94 in shear, from a bulk modulus of 106 GPa, a shear modulus of 57.6 GPa and a density of 6.67 g/cm³. Its acoustic impedance is 35.0 MRayl.", "The three waves' speeds in km/s are 5.05, 2.97 and 2.81 along a; 5.71, 2.97 and 2.97 along c. Over all directions they range from 2.81 to 5.71.", "Debye temperature: 368 K, from a mean speed of 3.27 km/s, which is over the single crystal's directions and weights the slowest waves most.", "Cahill's model gives 0.80 W/(m K) at 300 K for the conductivity that its lattice would have as a glass, which is roughly the least that it could have.", "In revPBE it is a metal, whose electrons carry and scatter heat, so Slack's estimate is left out."]}, "run_times": {"this_calculation": ["revPBE relaxation in a fixed cell for the elastic constants, 4 runs (6 atoms, 2,704 k-points): from 3 s (1 step) to 24 s (3 steps) on 16 vCPUs (AMD EPYC), summing to 51 s."]}}